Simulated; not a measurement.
{"series": "Guests on sites of Si at the double Shockley stacking fault (6,2) on (0 0 0 1) in 4H-SiC", "what_changes": "the guest", "about": "These values are gathered from the members' own records, and the series may have further members that aren't given here. A pair of members is compared in the methods that have both. The methods disagree on it if two put it in opposite orders, each by more than any stated margin, and it's otherwise too close to tell if one is within that margin. Signs are counted likewise. A percentage is null where the mean size is within the margin. Agreement between methods doesn't show that they're right.", "quantities": [{"quantity": "the segregation energy on the site nearest the fault's middle, in eV", "methods_and_checks": [{"for": ["O on a site of Si, neutral"], "about": "Each energy is against a site far from the fault, and is negative where the fault binds the guest. r²SCAN relaxed a member in the DFT code, with plane waves and PAW, and any other functional is a single point on that structure, scaled to its own volume but for HSE06 and TASK. No segregation energy has been checked against a measurement."}, {"for": ["As on a site of Si, at a charge of +1"], "about": "Each energy is against a site far from the fault, and is negative where the fault binds the guest. The fault is polar: in r²SCAN an electron's potential energy steps by −0.258 eV across it, as the height rises towards the cation face. So a positive guest lies 0.258 eV higher anywhere above the fault, until free carriers screen the step. Its energies are shifted to count from the crystal on the other side, with the repeated cell's own field taken out. Every method takes r²SCAN's step, so they agree more than they otherwise would. r²SCAN relaxed a member in the DFT code, with plane waves and PAW, and any other functional is a single point on that structure, scaled to its own volume but for HSE06 and TASK. No segregation energy has been checked against a measurement."}], "members": [{"member": "O on a site of Si, neutral", "note": "The perfect crystal has two unlike sites, and the reference is the lower, which is hexagonal. Far from the fault the cubic one lies 0.016 eV higher in r²SCAN, and that much of such a site's energy isn't the fault's doing. Though O has no moment, these aren't closed shells, as two carbon atoms beside it carry opposite moments of about 0.5 μB.", "r2SCAN": -0.015, "HSE06": -0.013, "PBEsol": -0.022}, {"member": "As on a site of Si, at a charge of +1", "note": "The perfect crystal has two unlike sites, and the reference is the lower, which is cubic. Far from the fault the hexagonal one lies 0.001 eV higher in r²SCAN, and that much of such a site's energy isn't the fault's doing.", "r2SCAN": 0.088, "HSE06": 0.088, "PBEsol": 0.09}], "agreement": {"margin": 0.01, "all methods": {"on_each_member's_sign": {"agree": 2, "disagree": 0}, "on_each_pair's_order": {"agree": 1, "disagree": 0}}, "HSE06 against r2SCAN": {"on_each_member's_sign": {"agree": 2, "disagree": 0}, "on_each_pair's_order": {"agree": 1, "disagree": 0}, "mean_difference": 0.001, "mean_absolute_difference_as_percent_of_the_mean_size": 1.9, "mean_absolute_difference_in_changes_between_members_as_percent_of_their_mean_size": 1.9}, "PBEsol against r2SCAN": {"on_each_member's_sign": {"agree": 2, "disagree": 0}, "on_each_pair's_order": {"agree": 1, "disagree": 0}, "mean_difference": -0.0025, "mean_absolute_difference_as_percent_of_the_mean_size": 8.7, "mean_absolute_difference_in_changes_between_members_as_percent_of_their_mean_size": 8.7}}}, {"quantity": "the segregation energy on the next site, 1.6 Å from the fault's middle, in eV", "methods_and_checks": [{"for": ["O on a site of Si, neutral"], "about": "Each energy is against a site far from the fault, and is negative where the fault binds the guest. r²SCAN relaxed a member in the DFT code, with plane waves and PAW, and any other functional is a single point on that structure, scaled to its own volume but for HSE06 and TASK. No segregation energy has been checked against a measurement."}, {"for": ["As on a site of Si, at a charge of +1"], "about": "Each energy is against a site far from the fault, and is negative where the fault binds the guest. The fault is polar: in r²SCAN an electron's potential energy steps by −0.258 eV across it, as the height rises towards the cation face. So a positive guest lies 0.258 eV higher anywhere above the fault, until free carriers screen the step. Its energies are shifted to count from the crystal on the other side, with the repeated cell's own field taken out. Every method takes r²SCAN's step, so they agree more than they otherwise would. r²SCAN relaxed a member in the DFT code, with plane waves and PAW, and any other functional is a single point on that structure, scaled to its own volume but for HSE06 and TASK. No segregation energy has been checked against a measurement."}], "members": [{"member": "O on a site of Si, neutral", "note": "The perfect crystal has two unlike sites, and the reference is the lower, which is hexagonal. Far from the fault the cubic one lies 0.016 eV higher in r²SCAN, and that much of such a site's energy isn't the fault's doing. Though O has no moment, these aren't closed shells, as two carbon atoms beside it carry opposite moments of about 0.5 μB.", "r2SCAN": -0.016, "HSE06": -0.014, "PBEsol": -0.025}, {"member": "As on a site of Si, at a charge of +1", "note": "The perfect crystal has two unlike sites, and the reference is the lower, which is cubic. Far from the fault the hexagonal one lies 0.001 eV higher in r²SCAN, and that much of such a site's energy isn't the fault's doing.", "r2SCAN": 0.153, "HSE06": 0.155, "PBEsol": 0.154}], "agreement": {"margin": 0.01, "all methods": {"on_each_member's_sign": {"agree": 2, "disagree": 0}, "on_each_pair's_order": {"agree": 1, "disagree": 0}}, "HSE06 against r2SCAN": {"on_each_member's_sign": {"agree": 2, "disagree": 0}, "on_each_pair's_order": {"agree": 1, "disagree": 0}, "mean_difference": 0.002, "mean_absolute_difference_as_percent_of_the_mean_size": 2.4, "mean_absolute_difference_in_changes_between_members_as_percent_of_their_mean_size": 0.0}, "PBEsol against r2SCAN": {"on_each_member's_sign": {"agree": 2, "disagree": 0}, "on_each_pair's_order": {"agree": 1, "disagree": 0}, "mean_difference": -0.004, "mean_absolute_difference_as_percent_of_the_mean_size": 5.9, "mean_absolute_difference_in_changes_between_members_as_percent_of_their_mean_size": 5.9}}}]}